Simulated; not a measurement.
{"formula": "Ca2MgAs2", "space_group": "Cmc2_1", "property": "point defect", "of": {"defect": "interstitial As"}, "method": {"name": "HSE06 supercell at one k-point, with the atoms held where r²SCAN+rVV10 left them after a search in PBEsol, and corrected for its size", "program": "VASP 6.6.1, with our DFT code for the band gap and the permittivities, and pydefect 0.10.1 for the correction"}, "notes": ["Charges from +3 to −3 were calculated, in a supercell of 50 atoms whose images lie 11.0 Å apart. There, at one mean-value k-point, away from Γ, VASP relaxed 23 defect structures with PBEsol, and then, with r²SCAN+rVV10, the best at each charge that the defect held. A relaxation stops, often at its first step in the second functional, once it is predicted to gain under 4 meV more in the first or 8 meV in the second, and that gain is counted. One that runs out of steps may have up to 50 meV left. The size correction (after Kumagai and Oba) uses a static permittivity of 14.3 to 15.1 by axis.", "Each charge's spin was chosen at a k-point that splits degenerate levels, and in PBEsol unless another came close there, so a higher one may be the true one. Only its likeliest places were calculated, so a lower one may have been missed. Only the nearest neighbours are listed, so longer bonds may be left out.", "The remaining notes are on the crystal's structure and ground state.", "The gap in r²SCAN+rVV10 is typically 20 to 30% too narrow, by our tests."], "caution": "Some of these results are doubtful; see the notes after them.", "values": {"host_band_gap_eV": 1.9, "stable_charges": [2, 1, -1], "transition_levels": [{"charges": "+2/+1", "above_valence_band_eV": 0.0, "below_conduction_band_eV": 1.89}, {"charges": "+1/-1", "above_valence_band_eV": 0.82, "below_conduction_band_eV": 1.08}]}, "structure": {"cell": {"a": 4.284, "b": 16.198, "c": 7.205}, "sites": [["Ca", "4a", 0, 0.0345, 0], ["Ca", "4a", 0, 0.2013, 0.3364], ["Mg", "4a", 0, 0.4022, 0.157], ["As", "4a", 0, 0.1767, 0.7513], ["As", "4a", 0, 0.4383, 0.7918]], "relaxed_in": "r²SCAN+rVV10", "starting_structure": "a calculated one, made by putting other elements into a structure from the Materials Project or the Crystallography Open Database and relaxing it with the learned potential PET-OMat"}, "ground_state": {"method": "r²SCAN+rVV10", "program": "our DFT code", "energy_above_hull_meV_per_atom": 0, "magnetic_order": "none"}, "notes_on_the_results": {"notes": ["VASP then ran HSE06 on five of the defect's structures and on the perfect cell, with the atoms held. Those are the states that were stable in r²SCAN or might become so, and the hybrid hasn't tested any other charge. The valence-band top is the perfect cell's highest level, moved by r²SCAN's step from its k-point to the true top, and the gap of 1.9 eV is HSE06's by our DFT code.", "As the Fermi level rises through the gap, the defect's charge goes from +2 to +1, then −1. (+2/+1) lies 0.00 eV above the valence-band top and 1.89 eV below the conduction-band bottom. (+1/−1) lies 0.82 eV above the valence-band top and 1.08 eV below the conduction-band bottom. It takes more than one electron at once (negative U), and there the charge 0 lies 0.13 eV higher.", "Counting from the valence-band top, the study from r²SCAN+rVV10's energies, in the same gap, has (+2/+1) at 0.01 eV; (+1/−1) at 0.75 eV.", "At a charge of −1, it has 1 As at 2.53 Å, 3 Ca at 2.75 to 2.90 Å and 1 Mg at 2.85 Å, and one Ca atom has moved 0.9 Å away from it. At a charge of +1, it has 2 As at 2.46 to 2.52 Å and 1 Ca at 2.98 Å. At a charge of +2, with one unpaired electron and 49% of the atoms' spin on two As, it has 2 As at 2.48 Å.", "That near the valence-band top, and at so high a charge, (+2/+1) may not lie in the gap at all, given the error of the correction for the cell's size."], "on_the_method": {"known_error": "This sort of defect wasn't checked systematically, but donors' levels deeper than 0.1 eV were 0.3 eV from measured ones on average, and anion vacancies' 0.5 eV."}}, "run_times": {"this_property": ["Our DFT code, r²SCAN single point, 2 runs (10 atoms): 10 s (48 k-points) and 23 s (162 k-points) on 4 vCPUs (AMD EPYC).", "Our DFT code, r²SCAN single point with band energies, 4 runs (10 atoms, 48 k-points): from 9 s (bands at 7 k-points) to 32 s (bands at 67 k-points) on 4 vCPUs (AMD EPYC), summing to 66 s.", "Our DFT code, HSE06 single point with band energies (10 atoms, 48 k-points, bands at 2 k-points): 75 s on 16 vCPUs (AMD EPYC).", "Our DFT code, r²SCAN single point with band energies (10 atoms, 80 k-points, bands at 4 k-points): 14 s on 4 vCPUs (AMD EPYC).", "Our DFT code, r²SCAN DFPT Γ-point phonons, permittivity and Born charges with their ground state (10 atoms, 60 k-points, further k-points of its own for the field's response): 41 s on 16 vCPUs (AMD EPYC).", "pydefect, finite-size charge corrections, 31 runs: 2 to 3 s each on 4 vCPUs, summing to 68 s.", "Its runs, timed or not, include those on the perfect crystal, and the semilocal search for the defect's structures."]}}